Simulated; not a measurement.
{"formula": "V4Cr3Al", "space_group": "P4/mmm", "property": "orbital make-up of the electronic states", "method": {"name": "r²SCAN, with Löwdin's projections of the states", "program": "our DFT code", "known_error": "In our tests on 61 crystals, our DFT code and VASP agreed within 0.05 eV on a centre and 1 point on a share nine times in ten, but another choice of orbitals often changes a share by 10 to 60% of itself, and typically moves a centre by 0.1 eV, or by 0.3 for an early metal's d and 0.7 for a metal's p."}, "notes": ["Our DFT code projects the states on free atoms' orbitals, made orthogonal by Löwdin's method, and our own script averages over energy, so counts and shares are approximate.", "A shell's centre is the mean energy of the middle 80% of its filled states, over all its element's atoms, and its marks are the means around their 10% and 90% points. Its count includes its share of the bonds, so a formally empty shell has one too.", "Energies are from the Fermi level, and states are counted down to −17 eV. A shell may have gaps between its marks, so its centre is a mean and needn't be a level. Weight in a distant band can pull a mark far out, and the centre too.", "Densities of states are of both spins, and are converged to about 5%, except beside narrow peaks and in dips. Those at the Fermi level are averaged over about 0.1 eV, so beside a steep edge they take in its tail.", "The rest of the states lies in shells that aren't named, such as most elements' outer s, or in no orbital, as between the atoms. Most metals' empty p shells aren't projected on, so their neighbours' counts and shares take in part of that weight.", "The remaining notes are on the crystal's structure and ground state.", "r²SCAN puts the magnetic metals Cr, Fe and Co too low in energy beside many of their compounds, so one that has been made can seem unstable, most of all where that element is among its competing phases.", "r²SCAN can give a metal moments that are too large, or that the real one lacks, and can choose the wrong order."], "structure": {"cell": {"a": 4.195, "c": 5.926}, "sites": [["V", "4i", 0, 0.5, 0.2369], ["Cr", "1a", 0, 0, 0], ["Cr", "1b", 0, 0, 0.5], ["Cr", "1c", 0.5, 0.5, 0], ["Al", "1d", 0.5, 0.5, 0.5]], "relaxed_in": "r²SCAN", "starting_structure": "a calculated one from the Alexandria database"}, "values": {"filled_shells": {"V 3d": {"electrons_per_atom": 3.9, "centre_eV": -1.63, "lower_mark_eV": -3.3, "upper_mark_eV": -0.3}, "Cr 3d": {"electrons_per_atom": 5.2, "centre_eV": -1.67, "lower_mark_eV": -3.2, "upper_mark_eV": -0.5}, "Al 3p": {"electrons_per_atom": 2.6, "centre_eV": -2.73, "lower_mark_eV": -4.9, "upper_mark_eV": -0.6}}, "states_at_the_fermi_level_per_eV_per_atom": 0.79, "mean_states_per_eV_per_atom_in_ranges_from_the_fermi_level": {"−1.5 to 0 eV": 1.4, "−0.3 to 0 eV": 1.03, "0 to 0.3 eV": 0.63, "0 to 1.5 eV": 0.66}, "shares_at_the_fermi_level_percent": {"V 3d": 56, "Cr 3d": 24, "Al 3p": 5, "the rest": 15}, "states_at_the_fermi_level_per_eV_per_atom_of_its_element": {"V 3d": 0.89, "Cr 3d": 0.5, "Al 3p": 0.33}}, "ground_state": {"method": "r²SCAN", "program": "our DFT code", "energy_above_hull_meV_per_atom": 96, "magnetic_order": "ferrimagnetic"}, "notes_on_the_results": {"notes": ["Within 1.5 eV of the Fermi level the density of states, per eV and atom and averaged over about 0.1 eV, is highest (1.68) at the lower end of that range. Within 1.5 eV of the Fermi level it is lowest (0.50) at +1.10 eV."]}, "run_times": {"this_property": ["Our DFT code, r²SCAN single point with density of states (8 atoms, 486 k-points, 2,816-point k-mesh for the density of states, spin-polarised): 35 s on 16 vCPUs (AMD EPYC)."]}}